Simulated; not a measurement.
{"film": "amorphous In–Ga–Zn oxide (In:Ga:Zn = 1:1:4)", "defect": "none", "method": "Plane-wave PAW DFT in VASP 6.6.1, with the potentials In_d, Ga_d_GW, Zn, O and H, at 450 eV, in a periodic amorphous cell of about 72 metal atoms, made self-consistent at the one k-point (¼, ¼, ¼). Each run begins with a rough one in PBEsol, which in a charged cell gives a BRMIX warning, as it starts from neutral atoms. Every run is a single point at a structure that r²SCAN relaxed in our DFT code, in a cell that a learned potential had quenched. r²SCAN and LAK are meta-GGAs, and HSE06 is a screened hybrid. A quadrupole coupling, as NMR sees it, is C_Q = eQV_zz/h, where V_zz is the largest principal value in size of the electric field gradient at the nucleus, with the atoms at rest and no spin. η is that tensor's asymmetry, from 0 to 1, and near 1 the sign of C_Q means little. Q is 2.85783 for ²H, −25.58 for ¹⁷O, 772 for ¹¹⁵In, 107 for ⁷¹Ga and 122 for ⁶⁷Zn, in mb (Pyykkö, Mol. Phys. 116, 1328, 2018), the last good to 8%. The cores are frozen, so their polarisation is left out. Semicore r²SCAN frees the s and p shells under the metals' d shells, with their _sv_GW potentials at 520 eV. In, Ga and Zn count as bonded to O within 2.65, 2.35 and 2.5 Å, and to H within 2.45, 2.2 and 2.25, and H to O within 1.3.", "film's_making": "The film is modelled by 6 cubic, periodic and stoichiometric cells of 156 atoms, with no surface and no hydrogen of their own. A learned potential cooled each from a melt, at 10 K/ps from 1,900 to 700 K, at no pressure. 2 more of this film's cells were dropped for beginning to crystallise. r²SCAN relaxed the cells to zero pressure, though a cube keeps a shear stress of about 1 GPa, and aged them: it put a vacancy (neutral, and +2) or a proton at each O, or a hydride beside each metal atom, relaxed, undid that and relaxed again, and kept any form that was over 0.04 eV lower with no O–O or metal–metal bond. A wider search can still find lower ones. A sputtered or ALD film isn't made so, and its structure may differ.", "known_errors": "Against PySCF's r²SCAN with all electrons in 11 small molecules, the gradients at In, Ga and Zn were on average 10 to 12% too small with the usual potentials, and 2 to 4% with semicore ones, which free the next s and p shells. With either they were about 4% too small at O, and 3% too large at H. In four cells of amorphous InGaZnO₄, semicore potentials raised In's by 10%, Ga's by 9% and Zn's by 4%. No value here is corrected for that. In five defects' cells with the usual potentials, a cutoff of 600 eV or four k-points moved an element's in r²SCAN by under 1% on average. No larger cell was tried, and no second code has repeated a film.", "lab_check": "Against seven measured couplings of Zn, Ga and O in crystalline oxides and hydroxides, r²SCAN's median miss was 20%, which misses our bar of 15%, LAK's 20% and HSE06's 18%. r²SCAN's were 20 to 26% too small at three Ga, 43% at the one Zn, and up to 17% too large at three O. With semicore potentials, which we tried afterwards, its median miss was 18%. We found none at In or H, or in a film.", "series": "Quadrupole couplings: perfect cells of amorphous In–Ga–Zn oxide (In:Ga:Zn = 1:1:4)", "cell": {"name": "cell 5", "atoms": "In12 Ga12 Zn48 O84", "side_Å": 12.55, "film's_density_g/cm³": 5.7}, "¹¹⁵In": {"columns": "the atom (and its neighbours), its shortest and longest bonds in Å, C_Q in MHz in r²SCAN, LAK, HSE06 and semicore r²SCAN, and η in r²SCAN", "rows": ["0 (5 O) 2.08 2.25 161 158 170 181 0.42", "1 (5 O) 2.04 2.30 -79 -79 -85 -86 0.89", "2 (5 O) 2.06 2.24 -194 -194 -206 -208 0.84", "3 (5 O) 2.05 2.26 -138 -136 -148 -155 0.94", "4 (6 O) 2.13 2.34 -107 -106 -112 -114 0.76", "5 (5 O) 2.08 2.22 -206 -204 -220 -229 0.40", "6 (5 O) 2.07 2.19 94 94 101 113 0.76", "7 (6 O) 2.09 2.24 -165 -164 -174 -171 0.78", "8 (5 O) 2.06 2.31 -281 -279 -297 -301 0.40", "9 (4 O) 2.03 2.10 -183 -182 -196 -200 0.51", "10 (5 O) 2.09 2.21 254 251 267 278 0.45", "11 (6 O) 2.10 2.46 204 202 215 222 0.75"], "mean_size_of_C_Q_MHz": {"all": {"r²SCAN": 172, "LAK": 171, "HSE06": 183, "semicore r²SCAN": 188}, "the 8 with 5 O": {"r²SCAN": 176, "LAK": 174, "HSE06": 187, "semicore r²SCAN": 194}, "the 3 with 6 O": {"r²SCAN": 159, "LAK": 158, "HSE06": 167, "semicore r²SCAN": 169}}}, "⁷¹Ga": {"columns": "the atom (and its neighbours), its shortest and longest bonds in Å, C_Q in MHz in r²SCAN, LAK, HSE06 and semicore r²SCAN, and η in r²SCAN", "rows": ["12 (4 O) 1.84 1.92 -14.4 -14.5 -15.2 -16.3 0.78", "13 (4 O) 1.80 1.84 -12.1 -12.1 -12.4 -13.7 0.53", "14 (4 O) 1.79 1.86 -14.6 -14.7 -15.3 -15.9 0.16", "15 (4 O) 1.84 1.87 4.5 4.6 4.8 5.4 0.94", "16 (4 O) 1.83 1.88 15.2 15.2 15.8 16.8 0.28", "17 (4 O) 1.83 1.87 7.9 7.9 8.3 8.8 0.57", "18 (4 O) 1.82 1.88 10.7 10.7 11.2 11.2 0.82", "19 (4 O) 1.81 1.89 11.7 11.8 12.3 13.2 0.78", "20 (4 O) 1.81 1.87 17.2 17.1 17.9 19.0 0.62", "21 (4 O) 1.85 1.90 -10.5 -10.5 -10.9 -11.8 0.95", "22 (4 O) 1.81 1.89 -12.7 -12.7 -13.2 -14.0 0.59", "23 (4 O) 1.83 1.88 12.1 12.2 12.9 13.2 0.89"], "mean_size_of_C_Q_MHz": {"all": {"r²SCAN": 12.0, "LAK": 12.0, "HSE06": 12.5, "semicore r²SCAN": 13.3}}}, "⁶⁷Zn": {"columns": "the atom (and its neighbours), its shortest and longest bonds in Å, C_Q in MHz in r²SCAN, LAK, HSE06 and semicore r²SCAN, and η in r²SCAN", "rows": ["24 (4 O) 1.95 2.07 -15.4 -15.7 -16.1 -16.0 0.90", "25 (4 O) 1.92 2.05 13.7 13.9 13.9 14.6 0.38", "26 (4 O) 1.95 2.04 -17.8 -18.1 -18.3 18.0 0.91", "27 (4 O) 1.97 2.01 -11.1 -11.2 -11.6 -11.4 0.78", "28 (4 O) 1.91 2.05 -16.7 -17.1 -17.6 -17.3 0.30", "29 (4 O) 1.95 2.05 -15.8 -16.0 -16.3 -16.1 0.81", "30 (4 O) 1.92 2.08 27.5 27.9 28.1 27.9 0.57", "31 (4 O) 1.90 2.06 -20.5 -20.8 -21.8 -22.2 0.44", "32 (4 O) 1.95 1.99 17.0 17.2 17.4 17.8 0.46", "33 (4 O) 1.95 1.96 -12.4 -12.6 -13.0 -13.4 0.06", "34 (4 O) 1.93 2.08 -17.0 -17.2 -17.6 -18.2 0.59", "35 (4 O) 1.93 1.98 -17.0 -17.3 -17.9 -18.1 0.53", "36 (4 O) 1.94 2.08 36.1 36.7 36.1 38.0 0.14", "37 (5 O) 1.98 2.16 -11.9 -12.1 -12.3 -11.6 0.68", "38 (5 O) 2.01 2.15 18.7 19.0 18.8 19.0 0.87", "39 (4 O) 1.93 2.05 25.5 26.1 25.9 26.1 0.31", "40 (4 O) 1.94 2.12 -12.1 -12.4 -12.5 -13.6 0.94", "41 (4 O) 1.94 2.02 -10.2 -10.3 -10.6 -10.9 0.58", "42 (5 O) 1.90 2.43 28.4 29.0 28.9 29.6 0.80", "43 (5 O) 1.98 2.34 28.9 29.6 29.1 30.3 0.48", "44 (4 O) 1.91 2.06 -21.7 -21.9 -22.5 -22.2 0.75", "45 (4 O) 1.90 2.09 41.9 42.8 42.2 43.2 0.15", "46 (4 O) 1.91 2.00 20.5 20.9 21.1 20.8 0.75", "47 (4 O) 1.95 2.05 17.9 18.3 18.3 18.9 0.55", "48 (4 O) 1.91 2.09 46.5 47.5 46.8 48.1 0.15", "49 (4 O) 1.95 2.05 14.2 14.7 14.7 14.9 0.92", "50 (4 O) 1.93 2.04 19.3 19.9 19.9 20.1 0.48", "51 (4 O) 1.87 2.11 -29.3 -29.5 -31.0 -30.2 0.30", "52 (5 O) 1.95 2.32 -20.9 -21.3 -21.8 -21.8 0.62", "53 (4 O) 1.93 2.00 16.3 16.7 16.7 17.8 0.90", "54 (5 O) 1.92 2.39 -26.9 -27.4 -28.0 -27.6 0.13", "55 (5 O) 1.93 2.40 20.7 21.2 20.9 22.1 0.96", "56 (4 O) 1.90 2.02 17.5 17.9 18.1 18.0 0.69", "57 (4 O) 1.89 2.14 -29.0 -29.4 -30.3 -30.7 0.70", "58 (4 O) 1.99 2.01 -15.3 -15.6 -15.9 -16.4 0.88", "59 (4 O) 1.92 2.10 23.0 23.5 23.6 24.6 0.23", "60 (4 O) 1.91 2.08 23.8 24.3 24.3 24.9 0.65", "61 (4 O) 1.89 2.07 -18.9 -19.2 -19.8 -19.4 0.57", "62 (4 O) 1.88 2.04 -25.5 -25.8 -26.7 -26.9 0.60", "63 (4 O) 1.90 2.00 -17.1 -17.3 -18.1 -18.1 0.98", "64 (4 O) 1.94 2.10 29.6 30.4 29.9 31.3 0.27", "65 (3 O) 1.83 1.96 56.5 57.3 57.3 58.0 0.49", "66 (4 O) 1.90 2.13 46.3 47.1 46.7 47.7 0.23", "67 (4 O) 1.95 2.02 -8.6 -8.7 -8.7 -9.6 0.83", "68 (5 O) 1.96 2.27 -16.8 -17.2 -17.5 -17.5 0.47", "69 (4 O) 1.96 2.10 23.0 23.6 23.5 24.8 0.52", "70 (4 O) 1.92 2.05 -16.6 -16.8 -17.2 -17.5 0.59", "71 (4 O) 1.92 2.17 32.1 32.6 32.6 34.1 0.72"], "mean_size_of_C_Q_MHz": {"all": {"r²SCAN": 22.3, "LAK": 22.7, "HSE06": 22.9, "semicore r²SCAN": 23.3}, "the 39 with 4 O": {"r²SCAN": 21.5, "LAK": 21.9, "HSE06": 22.1, "semicore r²SCAN": 22.6}, "the 8 with 5 O": {"r²SCAN": 21.6, "LAK": 22.1, "HSE06": 22.2, "semicore r²SCAN": 22.4}}}, "¹⁷O": {"columns": "the atom (and its neighbours), its shortest and longest bonds in Å, C_Q in MHz in r²SCAN, LAK, HSE06 and semicore r²SCAN, and η in r²SCAN", "rows": ["72 (GaZn2) 1.83 1.94 5.21 4.84 5.40 5.22 0.49", "73 (InGaZn) 1.81 2.20 4.10 3.83 4.28 4.11 0.85", "74 (Ga2Zn) 1.84 2.00 4.42 4.10 4.64 4.42 0.46", "75 (InZn3) 1.93 2.12 3.45 3.25 3.58 3.43 0.31", "76 (InGaZn2) 1.87 2.14 -2.55 -2.49 -2.64 -2.55 0.80", "77 (GaZn3) 1.87 2.10 -1.82 -1.74 -1.94 -1.84 0.91", "78 (InGaZn) 1.81 2.17 4.67 4.37 4.87 4.66 0.00", "79 (Zn3) 1.90 1.94 3.64 3.38 3.79 3.64 0.68", "80 (GaZn3) 1.83 2.39 -3.57 -3.38 -3.73 -3.58 0.90", "81 (InZn3) 1.98 2.12 -2.05 -1.91 -2.19 -2.02 0.51", "82 (In2Zn2) 1.96 2.19 -1.78 -1.64 -1.94 -1.79 0.28", "83 (In2Zn2) 2.00 2.34 -1.09 -1.07 -1.07 -1.07 0.60", "84 (GaZn3) 1.89 2.17 2.54 2.48 2.58 2.53 0.74", "85 (InGaZn2) 1.87 2.16 -2.41 -2.32 -2.45 -2.41 0.72", "86 (In3) 2.08 2.11 3.88 3.61 4.13 3.88 0.43", "87 (InGaZn) 1.81 2.06 4.93 4.64 5.11 4.93 0.43", "88 (GaZn3) 1.82 2.08 -2.53 -2.48 -2.63 -2.54 0.50", "89 (InZn3) 1.93 2.18 -3.96 -3.71 -4.17 -3.94 0.40", "90 (InZn3) 1.96 2.18 -1.37 -1.23 -1.52 -1.38 0.88", "91 (InZn3) 1.94 2.16 1.42 1.33 1.54 1.41 0.84", "92 (In2Zn2) 1.99 2.19 3.30 3.14 3.43 3.28 0.33", "93 (InZn3) 2.00 2.05 -3.17 -3.05 -3.36 -3.16 0.95", "94 (InZn3) 1.93 2.46 -1.38 -1.32 -1.42 -1.37 0.42", "95 (InGaZn) 1.80 2.09 3.50 3.18 3.74 3.51 0.85", "96 (GaZn2) 1.83 1.96 5.15 4.75 5.32 5.17 0.41", "97 (GaZn2) 1.83 1.96 4.74 4.50 4.92 4.74 0.21", "98 (InZn3) 1.87 2.24 1.97 -1.92 2.03 1.97 0.96", "99 (In2Zn2) 2.05 2.16 2.71 2.47 2.92 2.71 0.28", "100 (GaZn3) 1.87 2.00 2.15 2.05 2.22 2.15 0.48", "101 (GaZn2) 1.85 1.93 4.18 3.91 4.34 4.19 0.68", "102 (In2Zn2) 2.01 2.15 1.85 1.69 1.99 1.86 0.77", "103 (Ga2Zn) 1.83 1.95 -3.75 -3.55 3.94 -3.77 1.00", "104 (InZn2) 1.92 2.06 3.82 3.54 4.01 3.81 0.32", "105 (InGa2Zn) 1.89 2.31 1.56 1.49 1.66 1.57 0.93", "106 (InZn3) 1.91 2.16 -3.03 -2.88 -3.08 -3.03 0.68", "107 (InGaZn2) 1.84 2.25 3.04 2.85 3.18 3.04 0.73", "108 (GaZn2) 1.86 1.95 5.71 5.33 5.90 5.70 0.86", "109 (InGaZn) 1.86 2.03 4.56 4.18 4.76 4.56 0.46", "110 (InGaZn) 1.81 2.13 4.80 4.50 4.98 4.79 0.39", "111 (GaZn3) 1.86 2.05 -2.41 -2.32 -2.53 -2.43 0.36", "112 (In2Zn2) 1.91 2.18 2.22 -2.16 2.32 2.21 0.98", "113 (InZn3) 1.95 2.29 -2.72 -2.62 -2.74 -2.68 0.22", "114 (InZn3) 1.91 2.25 3.72 3.39 3.93 3.72 0.87", "115 (Zn4) 1.95 2.01 -1.71 -1.68 -1.71 -1.69 0.83", "116 (InZn3) 1.95 2.08 -2.20 -2.09 -2.35 -2.19 0.83", "117 (In2Zn2) 1.92 2.27 2.89 2.62 3.09 2.89 0.94", "118 (GaZn2) 1.81 1.95 -4.33 -4.15 -4.45 -4.33 0.74", "119 (InGaZn2) 1.88 2.24 2.89 2.63 3.05 2.89 0.35", "120 (Ga2Zn) 1.84 1.95 5.36 4.97 5.59 5.36 0.90", "121 (Zn4) 1.96 2.13 3.37 3.26 3.45 3.35 0.53", "122 (Zn4) 1.93 2.01 2.82 2.73 2.84 2.82 0.36", "123 (In2Zn2) 2.04 2.22 -2.73 -2.54 -2.94 -2.73 0.32", "124 (InZn3) 1.92 2.27 -2.53 -2.48 -2.56 -2.51 0.70", "125 (InZn3) 1.97 2.26 2.66 2.49 2.73 2.66 0.17", "126 (In2Ga) 1.88 2.24 -3.86 -3.65 -4.06 -3.87 0.99", "127 (InGaZn2) 1.86 2.25 1.61 1.57 1.65 1.61 0.95", "128 (Zn4) 1.92 2.13 2.23 2.07 2.31 2.22 0.85", "129 (InGaZn) 1.82 2.07 4.90 4.55 5.13 4.90 0.51", "130 (GaZn2) 1.84 2.01 5.28 5.01 5.40 5.27 0.81", "131 (InGaZn2) 1.87 2.14 2.98 2.88 3.11 2.98 0.46", "132 (InGaZn) 1.85 2.11 4.81 4.49 5.01 4.81 0.61", "133 (InZn3) 1.92 2.30 -2.03 -1.86 -2.05 -2.01 0.41", "134 (GaZn3) 1.83 2.32 -2.68 -2.61 -2.79 -2.70 0.43", "135 (Zn4) 1.90 2.27 -2.08 -1.95 -2.17 -2.07 0.60", "136 (GaZn3) 1.85 2.19 -2.98 -2.90 -3.05 -2.98 0.55", "137 (Zn4) 1.90 2.09 -2.28 -2.13 -2.33 -2.27 0.56", "138 (In2Zn2) 1.94 2.20 3.37 3.09 3.57 3.37 0.54", "139 (GaZn3) 1.86 2.10 4.21 4.00 4.34 4.22 0.40", "140 (InGaZn2) 1.84 2.19 1.53 1.46 1.62 1.53 0.65", "141 (Zn4) 1.93 2.10 2.57 2.42 2.68 2.57 0.74", "142 (InGaZn) 1.86 2.09 3.62 3.37 3.75 3.62 0.42", "143 (GaZn3) 1.79 2.43 3.70 3.47 3.82 3.69 0.56", "144 (GaZn3) 1.88 2.40 3.68 3.36 3.88 3.69 0.79", "145 (Zn4) 1.95 2.02 1.71 -1.63 1.76 1.71 0.91", "146 (InZn3) 2.00 2.12 3.75 3.56 3.90 3.73 0.23", "147 (InZn2) 1.84 2.13 5.37 4.81 5.65 5.37 0.60", "148 (GaZn2) 1.85 1.92 5.94 5.58 6.11 5.94 0.39", "149 (InZn3) 1.96 2.19 -1.95 -1.84 -2.08 -1.95 0.83", "150 (GaZn3) 1.90 2.25 -2.91 -2.70 -3.09 -2.92 0.98", "151 (InGaZn2) 1.89 2.14 3.77 3.59 3.92 3.77 0.25", "152 (InZn2) 1.89 2.09 2.20 2.07 2.27 2.20 0.28", "153 (Ga2Zn) 1.84 1.96 4.64 4.31 4.81 4.65 0.61", "154 (Zn4) 1.89 2.06 1.14 1.15 1.13 1.13 0.76", "155 (InZn3) 1.90 2.34 3.81 3.51 -3.96 3.79 0.96"], "mean_size_of_C_Q_MHz": {"all": {"r²SCAN": 3.19, "LAK": 3.0, "HSE06": 3.32, "semicore r²SCAN": 3.19}, "the 27 with 3 metals": {"r²SCAN": 4.49, "LAK": 4.19, "HSE06": 4.68, "semicore r²SCAN": 4.5}, "the 57 with 4 metals": {"r²SCAN": 2.57, "LAK": 2.43, "HSE06": 2.68, "semicore r²SCAN": 2.57}}}, "run_times": ["r²SCAN ground state, with core levels and field gradients, in VASP (156 atoms): 602 s on 16 vCPUs (AMD EPYC).", "LAK ground state, with core levels and field gradients, in VASP (156 atoms): 857 s on 16 vCPUs (AMD EPYC).", "HSE06 ground state, with core levels and field gradients, in VASP (156 atoms): 3,379 s on 16 vCPUs (AMD EPYC).", "semicore r²SCAN ground state, with core levels and field gradients, in VASP (156 atoms): 2,172 s on 16 vCPUs (Intel Xeon)."]}